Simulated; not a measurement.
{"formula": "K3Cd2SbO6", "space_group": "C2/m", "property": "point defect", "of": {"defect": "F on O's site", "site": ["O", "4i", 0.2735, 0, 0.6895]}, "method": {"name": "HSE06 supercell at one k-point, with the atoms held where r²SCAN left them after a search in PBEsol, and corrected for its size", "program": "VASP 6.6.1, with our DFT code for the band gap and the permittivities, and pydefect 0.10.1 for the correction"}, "notes": ["Charges from +1 to −1 were calculated, in a supercell of 60 atoms whose images lie 9.8 Å apart. There, at one mean-value k-point, away from Γ, VASP relaxed twelve defect structures with PBEsol, and then, with r²SCAN, the best at each charge that the defect held. A relaxation stops, often at its first step in the second functional, once it is predicted to gain under 4 meV more in the first or 8 meV in the second, and that gain is counted. One that runs out of steps may have up to 50 meV left. The size correction (after Kumagai and Oba) uses a static permittivity of 7.8 to 11.8 by axis. Of two sites it is on the one that is lowest at a charge of +1, by 0.04 eV in PBEsol. Its other charges were started only there, and on another site its levels may differ.", "VASP then ran HSE06 on three of the defect's structures and on the perfect cell, with the atoms held. Those are the states that were stable in r²SCAN or might become so, and the hybrid hasn't tested any other charge. The valence-band top is the perfect cell's highest level, moved by r²SCAN's step from its k-point to the true top, and the gap of 3.3 eV is HSE06's by our DFT code. These values leave out spin–orbit coupling, which hardly changes the ground state's gap.", "Only the nearest neighbours are listed, so longer bonds may be left out.", "The remaining notes are on the crystal's structure and ground state.", "The gap of an oxide of Zn, Cd, In or tetravalent Sn in r²SCAN is often half the real one."], "caution": "Some of these results are doubtful; see the notes after them.", "structure": {"cell": {"a": 5.797, "b": 10.029, "c": 6.353, "beta": 107.64}, "sites": [["K", "2a", 0, 0, 0], ["K", "4g", 0, 0.324, 0], ["Cd", "4h", 0, 0.1659, 0.5], ["Sb", "2d", 0, 0.5, 0.5], ["O", "4i", 0.2735, 0, 0.6895], ["O", "8j", 0.2084, 0.3542, 0.6859]], "relaxed_in": "r²SCAN", "starting_structure": "a calculated one from the Alexandria database"}, "values": {"host_band_gap_eV": 3.33, "stable_charges": null, "transition_levels": [{"charges": "+1/0", "above_valence_band_eV": null, "below_conduction_band_eV": null}, {"charges": "0/-1", "above_valence_band_eV": null, "below_conduction_band_eV": null}]}, "ground_state": {"method": "r²SCAN", "program": "our DFT code", "energy_above_hull_meV_per_atom": 0, "magnetic_order": "none"}, "notes_on_the_results": {"notes": ["As the Fermi level rises through the gap, the defect's charge seems to go from +1 to 0, then −1. (+1/0) isn't settled: at a charge of 0, the study in r²SCAN, with self-interaction taken out, traps its electron, and the hybrid binds it less than that study does, and by under 0.6 eV if at all, on a structure from that study. Whatever that state's energy, the charges +1 and −1 cross 3.30 eV above the valence-band top and 0.03 eV below the conduction-band bottom, so the donor level is at least that deep. (0/−1) isn't settled: at a charge of 0, the study in r²SCAN, with self-interaction taken out, traps its electron, and the hybrid binds it less than that study does, and by under 0.6 eV if at all, on a structure from that study. The charge of −1 may not be stable at all, since the state at a charge of 0 may lie lower.", "Counting from the valence-band top, the study from r²SCAN's energies, in the same gap, has (+1/0) at 2.70 eV. That study's energy at a charge of 0 isn't plain r²SCAN's, whose self-interaction tends to spread a carrier. The trapped electron's energy is taken from its orbital, as calculated in the same structure without that carrier. Not all of that study's levels are settled.", "At a charge of +1, it has 1 Sb at 2.22 Å, 2 Cd at 2.56 Å and 3 K at 2.64 to 2.88 Å, where O had 1 Sb at 2.03 Å, 2 Cd at 2.36 Å and 3 K at 2.68 to 2.88 Å. At a charge of −1, it has 3 K at 2.41 to 2.59 Å, 2 Cd at 2.47 Å and 1 Sb at 2.84 Å, where O had 1 Sb at 2.03 Å, 2 Cd at 2.36 Å and 3 K at 2.68 to 2.88 Å, and lies 0.9 Å off the site.", "With self-interaction taken out, the study in r²SCAN traps an electron 0.63 eV from the conduction-band bottom, at a charge of 0. Methods can differ by half an eV or more on such a carrier, even on one structure.", "These further numbers aren't settled. A state at a charge of 0 isn't counted, since a carrier is bound less than in r²SCAN with its self-interaction taken out. If it is counted, then by HSE06's own states, at +1, 0 and −1, (+1/0) lies 0.11 eV inside the conduction band.", "No starting structure put a second electron into the first one's distortion, so a state with two may lie lower than any here, which would deepen its level or add one.", "HSE06 often makes so wide a gap too narrow, by a few tenths of an eV or, in the widest, by over 2 eV, so levels may lie further from one edge or both than is given, and one just inside the true gap may be missed."], "on_the_method": {"known_error": "Twenty donors' levels were 0.13 eV from measured ones on average, but the eight deeper than 0.1 eV were 0.3 off and the worst 1.2."}}, "run_times": {"this_property": ["Our DFT code, r²SCAN single point (12 atoms, 60 k-points): 20 s on 4 vCPUs (Intel Xeon Platinum 8259CL).", "Our DFT code, HSE06 single point with band energies (12 atoms, 63 k-points, bands at 4 k-points): 2.4 min on 16 vCPUs (Intel Xeon).", "Our DFT code, r²SCAN single point with band energies (12 atoms, 5×5×5 k-mesh, bands at 4 k-points): 20 s on 4 vCPUs (Intel Xeon).", "Our DFT code, r²SCAN DFPT Γ-point phonons, permittivity and Born charges with their ground state (12 atoms, 100 k-points, further k-points of its own for the field's response): 39 s on 16 vCPUs (Intel Xeon).", "pydefect, finite-size charge corrections, 16 runs: 1 to 3 s each on 4 vCPUs (AMD EPYC), summing to 32 s.", "Its runs, timed or not, include those on the perfect crystal, and the semilocal search for the defect's structures."]}}